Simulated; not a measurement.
{"formula": "Sr6AsP3", "space_group": "P2_1/c", "property": "effective masses", "method": {"name": "r²SCAN+rVV10 without spin–orbit coupling or phonons, as the bare bands' conductivity masses, averaged over each edge's carriers at 300 K", "program": "The DFT code and BoltzTraP2 26.3.1", "known_error": "We have no test on bands as narrow as its holes', whose masses depend strongly on the functional, and whose real carriers often hop as small polarons, while in our tests the electrons' masses of 12 semiconductors were 8% off HSE06's."}, "notes": ["A carrier's mass is the harmonic mean over directions.", "The distance to the next band is the least at one k-point, among the states within 0.1 eV of the edge.", "The remaining notes are on the crystal's structure and ground state.", "The gap in r²SCAN+rVV10 is typically 20 to 30% too narrow, by our tests."], "values": {"electron_mass_mₑ": 0.25, "electron_masses_by_direction_mₑ": {"at 9° from c": 0.21, "along b": 0.26, "at 9° from the normal to the bc plane": 0.27}, "electron_density_of_states_mass_mₑ": 0.24, "effective_density_of_conduction_states_at_300_K_per_cm3": 2.9e+18, "conduction_bottom_at": "Γ", "distance_to_the_next_conduction_band_eV": 0.44, "hole_mass_mₑ": 3.0, "hole_masses_by_direction_mₑ": {"at 10° from c": 2.7, "along b": 2.9, "at 10° from the normal to the bc plane": 3.5}, "hole_density_of_states_mass_mₑ": 4.4, "effective_density_of_valence_states_at_300_K_per_cm3": 2.3e+20, "valence_top_at": "Γ", "distance_to_the_next_valence_band_eV": 0.0}, "structure": {"cell": {"a": 7.652, "b": 8.015, "c": 13.139, "beta": 123.58}, "sites": [["Sr", "4e", 0.0989, 0.0869, 0.2518], ["Sr", "4e", 0.292, 0.6891, 0.0975], ["Sr", "4e", 0.3856, 0.1765, 0.0541], ["As", "2a", 0, 0, 0], ["P", "2d", 0.5, 0, 0.5], ["P", "4e", 0.2889, 0.0697, 0.7706]], "relaxed_in": "r²SCAN+rVV10", "starting_structure": "a calculated one from the Alexandria database"}, "ground_state": {"method": "r²SCAN+rVV10", "program": "dft", "energy_above_hull_meV_per_atom": 64, "magnetic_order": "none"}, "run_times": {"this_property": ["r²SCAN+rVV10 single point with band energies, 6 runs (20 atoms, 18 k-points): from 10 s (bands at 32 k-points) to 51 s (bands at 320 k-points) on 16 vCPUs (AMD EPYC), summing to 3.3 min.", "BoltzTraP2, band interpolation and Boltzmann transport (20 atoms, 11 bands, 520 irreducible k-points): 14 s on 4 vCPUs (Intel Xeon).", "Together these used 53 vCPU-minutes."]}}